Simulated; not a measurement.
{"formula": "Ba2Ru3O10", "space_group": "C2/m", "property": "magnetic moments under pressure", "method": {"name": "r²SCAN, from cells of slightly less and more volume with the shape and atoms relaxed, at 0 K", "program": "dft", "known_error": "In our tests of r²SCAN on three strongly magnetic metals, the net moment's fall with pressure was within 12% of the measured one in two of them, but three times too small in YFe₂, and in 29 crystals whose d ln m/d ln V was 1 or more, another meta-GGA found no magnetic order in half, and typically differed by a factor of two in the rest."}, "notes": ["The remaining notes are on the crystal's structure and ground state.", "Without a U, r²SCAN can turn an insulating oxide or halide with moments into a metal.", "r²SCAN can give a metal moments that are too large, or that the real one lacks, and can choose the wrong order."], "caution": "Some of these results are doubtful; see the notes after them.", "structure": {"cell": {"a": 18.344, "b": 5.856, "c": 7.826, "beta": 112.14}, "sites": [["Ba", "4i", 0.1117, 0, 0.7279], ["Ba", "4i", 0.2133, 0, 0.2988], ["Ru", "4g", 0, 0.2603, 0], ["Ru", "4i", 0.3189, 0, 0.9822], ["Ru", "4i", 0.4184, 0, 0.5259], ["O", "4e", 0.25, 0.25, 0], ["O", "4h", 0, 0.2951, 0.5], ["O", "4i", 0.0198, 0, 0.1616], ["O", "4i", 0.269, 0, 0.7324], ["O", "4i", 0.3633, 0, 0.2625], ["O", "4i", 0.4747, 0, 0.8042], ["O", "8j", 0.1082, 0.2657, 0.0191], ["O", "8j", 0.1367, 0.2599, 0.4566]], "relaxed_in": "r²SCAN", "starting_structure": "a calculated one from the Alexandria database"}, "values": {"log_moment_slope_with_log_volume": null, "hydrostatic_bulk_modulus_GPa": null}, "ground_state": {"method": "r²SCAN", "program": "dft", "energy_above_hull_meV_per_atom": 24, "magnetic_order": "ferrimagnetic"}, "notes_on_the_results": {"notes": ["Under pressure the cell's shape doesn't follow smoothly, so the numbers that follow may be far off, and don't count as results. With 2% less and more volume (steps of 0.02 in ln V), and the shape and atoms relaxed, in the same magnetic order, the pressure changes by +2.34 and −2.07 GPa, which is a bulk modulus of 110 GPa. Each 1% of volume changes a by 0.18%, b by 0.31% and c by 0.53%, and the angles too. The integral of the spin density's size, which is 0.36 μB per atom, changes by −0.57% when squeezed and by +2.08% when stretched. Those make no single slope, as where the spin state changes. The squeezed side alone gives a d ln m/d ln V of 0.28 and the stretched side 1.04, and neither counts as a result.", "Its elastic constants didn't settle whether the structure is mechanically stable, and these results are for it with its symmetry kept.", "The remaining notes are on the crystal's structure and ground state.", "In its magnetic order, a distortion strains the crystal by up to 0.5% and shifts atoms by up to 0.08 Å, which is averaged out in the structure that is given.", "The ground state leaves out spin–orbit coupling, which is strong on Ru, and can change or remove the moments, and with them the order and any gap."]}, "run_times": {"this_property": ["r²SCAN relaxation in a fixed cell, 11 runs (60 atoms, 5×5×5 k-mesh, spin-polarised): from 13 min (7 steps) to 32 min (16 steps) on 16 vCPUs (AMD EPYC), summing to 3.4 h."]}}